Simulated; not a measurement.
{"formula": "Cs2CrO4", "space_group": "Pnma", "property": "relaxed structure and ground state", "method": {"name": "PBEsol", "program": "VASP 6.6.1", "in_general": "The crystal is relaxed with density functional theory in VASP, a plane-wave PAW code, using PBEsol, a GGA functional, with spin. DFT starts from a learned potential's guess (PET-MAD or PET-OMat) where that lies near the starting structure, and from the starting structure too where the guess goes far. A few collinear magnetic orders are tried wherever a moment survives, and the relaxation keeps the starting symmetry unless such an order lowers it. All this is at 0 K, for perfectly ordered crystals, without zero-point energy, spin–orbit coupling, a Hubbard U or long-range dispersion forces. VASP gives the energies, forces and stresses, and our own optimiser moves the atoms and the cell, with the stress corrected for the finite cutoff."}, "values": {"volume_Å3_per_atom": 20.69, "density_g_per_cm3": 4.38, "formation_energy_eV_per_atom": -2.092, "band_gap_eV": 3.16, "least_direct_gap_eV": 3.19, "magnetic_order": "none"}, "structure": {"cell": {"a": 8.379, "b": 6.218, "c": 11.121}, "sites": [["Cs", "4c", 0.0157, 0.25, 0.1944], ["Cs", "4c", 0.3316, 0.25, 0.9112], ["Cr", "4c", 0.2657, 0.25, 0.5789], ["O", "4c", 0.2092, 0.25, 0.4367], ["O", "4c", 0.4614, 0.25, 0.5868], ["O", "8d", 0.1949, 0.0329, 0.6449]], "relaxed_in": "PBEsol", "starting_structure": "a measured one from the Crystallography Open Database", "before_relaxation": {"space_group": "Pnma", "cell": {"a": 8.363, "b": 6.226, "c": 11.135}, "sites": [["Cs", "4c", 0.019, 0.25, 0.2], ["Cs", "4c", 0.322, 0.25, 0.917], ["Cr", "4c", 0.242, 0.25, 0.583], ["O", "4c", 0.178, 0.25, 0.447], ["O", "4c", 0.433, 0.25, 0.583], ["O", "8d", 0.178, 0.039, 0.65]]}}, "measured": ["Measured at an unlisted temperature: a = 8.363 Å, b = 6.226 Å and c = 11.135 Å (Miller, Zeitschrift für Kristallographie, 1938; COD 1010443). Cells that old were often given in kX units, and so may be 0.2% too short. The relaxed volume is 0.1% smaller. In the measured cell, the relaxed fractional coordinates put every atom within 0.29 Å of its measured place."], "notes_on_the_results": {"notes": ["Relaxed Cs₂CrO₄: space group Pnma, 28 atoms in the primitive cell, 20.69 Å³ per atom, 4.38 g/cm³", "Neighbours: Cs1 has 9 O at 2.95 to 3.34 Å. Cs2 has 11 O at 3.10 to 3.77 Å and 4 Cr (1 at 3.64, 2 at 3.72 and 1 at 3.74 Å) [2 more O at 4.42 Å]. Cr has 4 O (1 at 1.64 and 3 at 1.65 Å) [CrO₄ tetrahedron]. O1 has 1 Cr at 1.65 Å and 5 Cs (1 at 2.95, 3 at 3.14 and 1 at 3.59 Å). O2 has 1 Cr at 1.64 Å and 5 Cs (4 at 3.10 to 3.34 and 1 at 3.77 Å). O3 has 1 Cr at 1.65 Å and 5 Cs at 3.05 to 3.45 Å.", "DFT ends in this structure both from the starting structure and from a learned potential's guess.", "Formation energy: −2.092 eV per atom, from bcc Cs (space group Im-3m), bcc Cr (space group Im-3m) and O₂ molecules.", "Magnetism: no moments survive from a start with parallel spins.", "Band gap (PBEsol): 3.16 eV, indirect, from a point near k = (0, 0.29, 0) to Γ. At their nearest, the two edges' k-points lie 0.29 Å⁻¹ apart. The least direct gap is 3.19 eV, at Γ. Here k is in the reciprocal axes of the conventional cell."]}, "run_times": {"this_calculation": ["The learned potential PET-OMat, first guess at the structure, which DFT may not use (28 atoms): 9 s on 4 vCPUs (AMD EPYC).", "VASP, PBEsol single point, 3 runs (28 atoms): from 1.9 min to 3.3 min (both of those: 12 k-points, spin-polarised, light settings) on 32 vCPUs, summing to 8.2 min.", "The learned potential PET-OMat, finite-difference Hessian to precondition DFT's relaxation, 2 runs (28 atoms): 11 to 13 s each on 4 vCPUs (AMD EPYC).", "VASP, PBEsol relaxation, 2 runs (28 atoms): 4.8 min (12 k-points, 4 steps) and 8.8 min (8 k-points, 6 steps) on 32 vCPUs.", "VASP, PBEsol single point with band energies (28 atoms, 16 k-points, bands at 65 k-points): 13 min on 32 vCPUs (AMD EPYC).", "Together these used 19 vCPU-hours."]}}